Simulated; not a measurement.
{"step": "CHCH(CH)O* → CHCHO* + CH*", "face": "Ir(100)", "about": "Part of a network of reactions for the thermal atomic layer deposition of Ir on itself. The slab was cut from the crystal at rev-vdW-DF2's lattice (a = 3.859 Å), and is 7.7 Å thick, with its lowest 60% of atoms held. In rev-vdW-DF2 its surface energy is 22% above that of the lowest face that was tried, (111). In rev-vdW-DF2's tests of this slab with Cl, CO and an adatom, a finer k-mesh than the energies' moved an energy of adsorption by up to 0.009 eV (0.5%), a wider cell (where the site was the same) by 0.02 eV (0.9%), and more held layers by 0.06 eV (3.3%), where the percentages are of those energies' mean size. This face is as it was cut. A real clean Ir(100) takes on a denser, nearly hexagonal top layer, which many adsorbates undo, and which wasn't calculated.", "method": "Plane-wave PAW DFT in our DFT code. rev-vdW-DF2 made the structures and vibrations, from starts that learned potentials proposed, and r²SCAN+rVV10, optB88-vdW and RPBE are single points on those structures. optB88-vdW is close kin to rev-vdW-DF2, so their agreement shows little, and RPBE has no dispersion, so it binds large fragments too weakly. A star marks what is adsorbed. Each fragment is alone in its cell on a clean face, where a film that grows is crowded and rough. Energies are electronic, with no zero-point energy unless they say so. The slab is Ir80, with its lowest 48 atoms held, in a cell of 1.19 nm² by 25 Å, with a dipole correction. Its k-mesh is 2×2 shifted for structures and 3×3 shifted for energies, which are extrapolated from a Gaussian smearing of 0.2 eV. Each energy had a search for lower electronic states. rev-vdW-DF2's also tested for a magnet, and the other methods have spin only where it found one. Wavenumbers are with the slab held still, so by the reduced mass the stretch of a bond to one of its atoms is too low, by up to about half where that atom is much the lighter. Reactants and products are each at their lowest found, and apart, from runs that aren't among those timed here. Atoms count as bonded within 1.22 times the sum of their covalent radii plus 0.1 Å, and hollows of different stacking aren't told apart.", "search": "The learned potential PET-MAD began 18 scans and 40 guesses with the bonds half made, and refined the lowest, which it also tried at 24 other places. Another learned potential climbed from 32 copies of the lowest tops. DFT tried 3 of the lowest paths, and a lower one may exist. Moves between sites and conformers are taken to be faster than the step. One calculator jumped between all these structures, which is the likely cause of any warning on its trajectory's energy.", "known_errors": ["Against 15 barriers of small molecules on Ru, Rh, Ir and NiAl, derived from measurements (three are those of functionals that match molecular beams, one of them RPBE), the mean absolute error was 0.41 eV (46% of the mean size) in rev-vdW-DF2, 0.50 (55%) in r²SCAN+rVV10, 0.35 (39%) in optB88-vdW and 0.16 (18%) in RPBE. On average rev-vdW-DF2 put the 7 from the gas 0.56 eV (77%) too low, the 5 splittings on the surface 0.29 eV (31%) too low and the 3 recombinations 0.28 eV (22%) too high. In rev-vdW-DF2, 29 differences between them of over 0.2 eV (0.87 on average) were 58% off, and 86% had the right sign. So rev-vdW-DF2 missed our pass mark (0.2 eV and 25%, with differences under 50% off and 85% right in sign). RPBE met it. Trends between faces are barely tested. No measured case had a halogen, a precursor or a large ligand, or was on Mo or a silicide.", "A random 162 steps were searched again on PET-MAD alone, about three times as hard and from another seed. In rev-vdW-DF2 its top was over 0.1 eV lower (about 14% of a typical barrier) in 24, and that much higher in 11. Only 10 of the lower ones were converged saddles that lead to the products, and those were at most 0.5 eV lower.", "As a test of the program alone, VASP made r²SCAN+rVV10 single points on the same structures for 1099 steps of smaller fragments without spin. Its barriers differed from our DFT code's by a mean 0.004 eV (0.6% of their mean size), and by at most 0.03."], "outcome": "The top is a saddle that was converged on DFT's forces, with a negative curvature along its mode. DFT relaxations from its two sides gave the structures before and after it. Those could stop at 0.05 eV/Å, so either may be a shelf and no true minimum.", "top_above_the_reactants_eV": {"rev-vdW-DF2": 0.54, "r²SCAN+rVV10": 0.55, "optB88-vdW": 0.53, "RPBE": 0.55, "range": "0.02 eV, 4% of their mean size (0.02 eV without RPBE)"}, "reaction_energy_eV": {"rev-vdW-DF2": -1.27, "r²SCAN+rVV10": -1.51, "optB88-vdW": -1.19, "RPBE": -1.16, "range": "0.35 eV, 27% of their mean size (0.32 eV without RPBE)", "signs": "agree"}, "rates": {"about": "By transition-state theory, at kT/h over the highest in free energy of the top and the two sides, with no tunnelling, diffusion or count of equivalent paths. Where two fragments meet, a constant is per site, and is to be multiplied by both coverages. The adsorbate's atoms vibrate harmonically on a rigid slab, with imaginary modes and those under 50 cm⁻¹ raised to that, which understates the entropy of what is loosely bound.", "°C": [200, 300, 400], "forward": {"rev-vdW-DF2_zero_point_change_to_the_top_eV": -0.07, "rev-vdW-DF2_prefactor_over_the_top_at_300_°C_per_s": "2.1e+13", "log10_rate_constant_per_s": {"rev-vdW-DF2": [8.2, 9.2, 9.9], "r²SCAN+rVV10": [8.2, 9.1, 9.8], "optB88-vdW": [8.4, 9.3, 10.0], "RPBE": [8.2, 9.2, 9.9], "range": [0.2, 0.2, 0.2], "range_without_RPBE": [0.2, 0.2, 0.2]}}, "backward": {"rev-vdW-DF2_zero_point_change_to_the_top_eV": -0.02, "rev-vdW-DF2_prefactor_over_the_top_at_300_°C_per_s": "8.3e+12", "log10_rate_constant_per_s": {"rev-vdW-DF2": [-6.2, -2.8, -0.5], "r²SCAN+rVV10": [-8.8, -5.0, -2.3], "optB88-vdW": [-5.3, -2.1, 0.2], "RPBE": [-5.1, -1.9, 0.3], "range": [3.7, 3.1, 2.6], "range_without_RPBE": [3.5, 2.9, 2.5]}}}, "in_rev-vdW-DF2": {"apart": {"CHCH(CH)O*": "C to 2 Ir (×2); O to 1 Ir", "CH*": "C to 4 Ir", "CHCHO*": "C to 2 Ir; C to 1 Ir; O to 2 Ir"}, "along_the_path": {"before": {"eV_against_the_top_on_the_structures_mesh": -0.55, "parting_C3–C5_Å": 1.53, "bonded": "C to 2 Ir (×2); O to 1 Ir"}, "top": {"eV_against_the_top_on_the_structures_mesh": 0.0, "parting_C3–C5_Å": 2.03, "bonded": "C to 2 Ir (×2); O to 1 Ir"}, "after": {"eV_against_the_top_on_the_structures_mesh": -1.45, "parting_C3–C5_Å": 3.49, "bonded": "C to 2 Ir; C to 4 Ir; O to 1 Ir"}}, "at_the_top": {"bonds_to_the_slab_Å": {"C1–Ir(s)": [2.02, 2.23], "C5–Ir(s)": [1.95, 2.03], "O7–Ir(s)": [2.02]}, "own_bonds_Å": {"C1–H2": 1.1, "C1–C3": 1.47, "C3–H4": 1.1, "C5–H6": 1.1, "C3–O7": 1.3}, "bader_charge_e": -0.65, "bader_charges_e": {"C1": -0.23, "H2": 0.07, "C3": 0.7, "H4": 0.06, "C5": -0.33, "H6": 0.09, "O7": -1.01}, "work_function_eV": {"clean": 5.81, "with_it": 5.23}, "d_band_centre_of_the_bonded_atoms_when_clean_eV": -2.02, "largest_move_of_a_slab_atom_Å": 0.21, "wavenumbers_cm-1": "502i 135 176 285 355 399 450 499 575 665 752 772 811 914 962 1135 1266 1342 2954 2992 3008", "structure_Å": "C1 0.00 0.00 1.70; H2 -0.20 -0.84 2.38; C3 0.02 1.29 2.41; H4 -0.21 1.29 3.49; C5 -1.81 1.37 1.54; H6 -2.42 1.32 2.45; O7 0.75 2.31 2.05; Ir(s) -1.64 -0.15 0.20; Ir(s) 1.14 -0.17 0.04; Ir(s) -1.69 2.66 0.08; Ir(s) 1.13 2.64 0.09"}}, "run_times": ["a search for a fragment's poses with the learned potential PET-MAD (87 atoms): 696 s on 16 vCPUs (AMD EPYC).", "a search for a step's saddles with the learned potential PET-MAD (87 atoms): 790 s on 16 vCPUs (Intel Xeon).", "rev-vdW-DF2 search for a saddle and its ends in our DFT code, with the learned potential PET-MAD choosing the steps, 2 runs (87 atoms): 920 to 1,056 s each on 16 vCPUs (Intel Xeon).", "rev-vdW-DF2 relaxation of a slab in our DFT code (80 atoms): 58 s on 16 vCPUs (Intel Xeon).", "rev-vdW-DF2 single point on a slab in our DFT code, with a search for lower electronic states, 3 runs (80 to 87 atoms): 29 to 852 s each on 16 vCPUs (AMD EPYC, Intel Xeon).", "r²SCAN+rVV10 single point on a slab in our DFT code, with a search for lower electronic states, 2 runs (80 to 87 atoms): 193 to 203 s each on 16 vCPUs (AMD EPYC).", "optB88-vdW single point on a slab in our DFT code, with a search for lower electronic states, 2 runs (80 to 87 atoms): 49 to 93 s each on 16 vCPUs (AMD EPYC, Intel Xeon).", "RPBE single point on a slab in our DFT code, with a search for lower electronic states, 2 runs (80 to 87 atoms): 56 to 88 s each on 16 vCPUs (AMD EPYC).", "searches for saddles and their ends with a learned potential, and not DFT (87 atoms): 10 s on one shared H100.", "rev-vdW-DF2 force constants of an adsorbate by finite differences in our DFT code, 2 runs (87 atoms): 378 to 676 s each on 16 vCPUs (AMD EPYC, Intel Xeon)."]}